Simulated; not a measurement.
{"material": "amorphous Ge₀.₈Ti₀.₂O₂ on Si", "family": "amorphous insulators on silicon, germanium and other cubic channels", "design": {"channel": "Si", "host": "Ge", "guest": "Ti", "share": 0.2, "nitrogen": 0}, "what": "one periodic stack of amorphous Ge₀.₈Ti₀.₂O₂ and Si(001), with two interfaces", "formula": "Ti8Ge32O96Si88", "method": "A stack is periodic, with two abrupt interfaces on Si(001), and has no native oxide, interlayer, hydrogen or fixed charge. The insulator has just enough extra anions to take the electrons of the faces' cut bonds. The insulator was melted and quenched between the faces by the learned potential PET-MAD, with every mass set to 25 u, under restraints that keep the channel whole, its back bonds free of anions, the anions apart and the film unpolarised. Then r²SCAN relaxed it for up to about eight steps at one k-point, with the channel's inner planes held, and lined up the two sides by the potentials at their atoms. The insulator's edges are medians over 6 cells of the glass alone, which PET-MAD quenched and r²SCAN relaxed. They are from PBE0 with 1/ε∞ of exact exchange, in one snapshot of PET-MAD's zero-point and 300 K vibrations. The channel's edges are HSE06's at r²SCAN's lattice, with the valence edge raised as spin–orbit coupling raises r²SCAN's. The code is our DFT code, but for the channel's lattice and spin–orbit shift and the glass's ε∞, which are VASP's.", "check_against_measurements": {"summary": "This method failed its check, against internal photoemission from one group on 12 channels and photoemission from seven groups on silicon. Between channels, a change in the insulator's conduction edge over the channel's valence edge was 0.68 eV off (root mean square), where 0.5 was allowed and predicting no change gives 0.70. A change of insulator was 0.69 eV off for electrons, against 0.64, and 0.87 for holes, against 0.92. Without silica, both were about twice as far off as predicting no change. Against internal photoemission, the conduction edges of insulators other than silica lay 0.5 eV too low on silicon, on average, and 0.5 eV too high on germanium. Barriers for holes were 0.7 eV too high on average, and Al₂O₃'s and HfO₂'s on silicon 0.9 to 2.3 eV too high. Nine of the alloy channels weren't compared, SiGe among them. The channel's gap, which the barrier for electrons subtracts, is unchecked, as are the density, the permittivity and the bonds.", "properties": {}}, "caveats": ["The potential feels no long-range field, and it sets where the ions near the interface end up, and so the interface's dipole. Melting eight pairs again in r²SCAN moved their mean barriers by up to 0.7 eV, and the standard errors leave that out.", "A stack has a gap if r²SCAN gives it over 0.3 eV at its one k-point. The others are averaged in, and the mean is unsound if they are the majority.", "By our own rule, a cell is partly crystallised if its cations' strongest Bragg peak is over half a perfect crystal's. Glassy ones have 0.15 to 0.4 of it, and some lie between.", "The hybrid's gaps of these glasses can miss those of real films by about 2 eV either way. Silica's is 9.9 eV against a measured 8.9 (Afanas'ev and Stesmans, 2000)."], "this_stack": {"electron_barrier_ev": 2.391, "hole_barrier_ev": 3.209, "r2scan_gap_at_one_k_point_ev": 0.17}, "mean_of_all_stacks": {"electron_barrier_ev": 1.458, "hole_barrier_ev": 4.144, "percent_with_a_gap": 60.0}, "partly_crystallised": false, "strongest_bragg_peak_of_the_cations": 0.216, "mean_atom_of_the_channel_faces": {"bonds_to_insulator_anions": 2.125, "bonds_to_insulator_cations": 0.0, "bonds_along_the_face": 0.0, "share_with_under_four_bonds": 0.0}, "largest_force_left_ev_angstrom": 0.157, "quench_ps": 14.1, "structure_from_learned_potential": {"lattice_angstrom": [[10.88, 0.0, 0.0], [0.0, 10.88, 0.0], [0.0, 0.0, 33.577]], "sites_fractional": [["Si", 0.9792, 0.9942, 0.4064], ["Si", 0.3118, 0.2605, 0.428], ["Si", 0.9727, 0.4824, 0.4037], ["Si", 0.2721, 0.7793, 0.4072], ["Si", 0.4878, 0.9761, 0.4074], ["Si", 0.7632, 0.2751, 0.399], ["Si", 0.4861, 0.4848, 0.4069], ["Si", 0.7873, 0.776, 0.4039], ["Si", 0.1166, 0.3866, 0.3623], ["Si", 0.3759, 0.1328, 0.3713], ["Si", 0.1275, 0.8852, 0.3673], ["Si", 0.3773, 0.6309, 0.3678], ["Si", 0.6191, 0.3817, 0.3622], ["Si", 0.8738, 0.1276, 0.3631], ["Si", 0.6292, 0.8729, 0.3659], ["Si", 0.8834, 0.632, 0.3623], ["Si", 0.0027, 0.2506, 0.3238], ["Si", 0.2527, 0.0085, 0.3267], ["Si", 0.0097, 0.7567, 0.324], ["Si", 0.2537, 0.5052, 0.3255], ["Si", 0.4972, 0.2483, 0.325], ["Si", 0.7484, 0.0005, 0.324], ["Si", 0.5025, 0.7494, 0.325], ["Si", 0.7512, 0.5057, 0.3237], ["Si", 0.125, 0.125, 0.2835], ["Si", 0.375, 0.375, 0.2835], ["Si", 0.125, 0.625, 0.2835], ["Si", 0.375, 0.875, 0.2835], ["Si", 0.625, 0.125, 0.2835], ["Si", 0.875, 0.375, 0.2835], ["Si", 0.625, 0.625, 0.2835], ["Si", 0.875, 0.875, 0.2835], ["Si", 0.0, 0.0, 0.243], ["Si", 0.25, 0.25, 0.243], ["Si", 0.0, 0.5, 0.243], ["Si", 0.25, 0.75, 0.243], ["Si", 0.5, 0.0, 0.243], ["Si", 0.75, 0.25, 0.243], ["Si", 0.5, 0.5, 0.243], ["Si", 0.75, 0.75, 0.243], ["Si", 0.125, 0.375, 0.2025], ["Si", 0.375, 0.125, 0.2025], ["Si", 0.125, 0.875, 0.2025], ["Si", 0.375, 0.625, 0.2025], ["Si", 0.625, 0.375, 0.2025], ["Si", 0.875, 0.125, 0.2025], ["Si", 0.625, 0.875, 0.2025], ["Si", 0.875, 0.625, 0.2025], ["Si", 0.0, 0.25, 0.162], ["Si", 0.25, 0.0, 0.162], ["Si", 0.0, 0.75, 0.162], ["Si", 0.25, 0.5, 0.162], ["Si", 0.5, 0.25, 0.162], ["Si", 0.75, 0.0, 0.162], ["Si", 0.5, 0.75, 0.162], ["Si", 0.75, 0.5, 0.162], ["Si", 0.125, 0.125, 0.1215], ["Si", 0.375, 0.375, 0.1215], ["Si", 0.125, 0.625, 0.1215], ["Si", 0.375, 0.875, 0.1215], ["Si", 0.625, 0.125, 0.1215], ["Si", 0.875, 0.375, 0.1215], ["Si", 0.625, 0.625, 0.1215], ["Si", 0.875, 0.875, 0.1215], ["Si", 0.9991, 0.9967, 0.081], ["Si", 0.2538, 0.2487, 0.0828], ["Si", 0.9963, 0.5037, 0.0833], ["Si", 0.2494, 0.756, 0.0805], ["Si", 0.4996, 0.9914, 0.0788], ["Si", 0.7509, 0.2473, 0.0817], ["Si", 0.5057, 0.495, 0.0799], ["Si", 0.749, 0.7479, 0.0788], ["Si", 0.1377, 0.391, 0.0486], ["Si", 0.3719, 0.1254, 0.041], ["Si", 0.1288, 0.886, 0.0384], ["Si", 0.3724, 0.621, 0.0433], ["Si", 0.6384, 0.3726, 0.0387], ["Si", 0.8597, 0.1073, 0.0419], ["Si", 0.6113, 0.8508, 0.0355], ["Si", 0.88, 0.6222, 0.0394], ["Si", 0.9641, 0.2121, 0.9919], ["Si", 0.2111, 0.0557, 0.999], ["Si", 0.0272, 0.7315, 0.0019], ["Si", 0.2257, 0.5221, 0.0038], ["Si", 0.5214, 0.2265, 0.0032], ["Si", 0.7132, 0.006, 0.0001], ["Si", 0.4836, 0.7129, 0.9907], ["Si", 0.8054, 0.4579, 0.9991], ["Ge", 0.5982, 0.1584, 0.7993], ["Ge", 0.4768, 0.4242, 0.5739], ["O", 0.9273, 0.072, 0.8062], ["O", 0.7774, 0.5005, 0.4958], ["O", 0.3261, 0.669, 0.5187], ["O", 0.4697, 0.2808, 0.961], ["Ge", 0.5488, 0.5045, 0.6546], ["Ge", 0.0477, 0.7402, 0.641], ["O", 0.5618, 0.5239, 0.4468], ["Ge", 0.9763, 0.8025, 0.9104], ["Ge", 0.3242, 0.8893, 0.9249], ["O", 0.7561, 0.4992, 0.9563], ["Ge", 0.4782, 0.6884, 0.535], ["Ge", 0.6716, 0.6045, 0.4746], ["O", 0.004, 0.5248, 0.4492], ["O", 0.6851, 0.378, 0.8934], ["O", 0.5663, 0.0618, 0.6097], ["O", 0.2348, 0.9163, 0.5005], ["O", 0.8844, 0.54, 0.7446], ["Ti", 0.7183, 0.7334, 0.8595], ["O", 0.985, 0.8858, 0.6299], ["O", 0.0996, 0.0036, 0.7474], ["Ti", 0.6039, 0.2534, 0.7127], ["Ge", 0.6604, 0.1894, 0.6049], ["Ge", 0.0296, 0.0086, 0.6002], ["O", 0.2455, 0.0299, 0.6846], ["O", 0.2779, 0.4531, 0.9655], ["O", 0.757, 0.6964, 0.4429], ["Ge", 0.1414, 0.1342, 0.7124], ["O", 0.7009, 0.225, 0.4395], ["Ti", 0.1498, 0.6646, 0.8432], ["Ge", 0.841, 0.5634, 0.6193], ["O", 0.4477, 0.8563, 0.8257], ["O", 0.5296, 0.6216, 0.6894], ["O", 0.8635, 0.381, 0.4109], ["O", 0.3748, 0.2, 0.467], ["O", 0.7475, 0.1233, 0.8903], ["O", 0.9645, 0.9607, 0.9007], ["O", 0.9589, 0.9924, 0.5528], ["Ge", 0.3587, 0.3574, 0.9344], ["O", 0.1362, 0.2341, 0.8261], ["Ge", 0.2261, 0.0308, 0.5365], ["O", 0.3672, 0.3087, 0.8183], ["O", 0.5833, 0.1955, 0.5125], ["O", 0.9756, 0.3087, 0.77], ["O", 0.2079, 0.724, 0.4471], ["Ge", 0.9814, 0.2231, 0.8139], ["Ge", 0.8516, 0.0542, 0.9219], ["O", 0.1577, 0.7634, 0.6774], ["O", 0.3767, 0.3443, 0.5418], ["O", 0.8644, 0.6459, 0.5742], ["O", 0.6356, 0.8331, 0.7236], ["Ge", 0.9517, 0.9756, 0.7641], ["O", 0.6149, 0.0895, 0.6996], ["O", 0.5345, 0.3656, 0.6794], ["O", 0.261, 0.0224, 0.9559], ["Ge", 0.0168, 0.6328, 0.5564], ["O", 0.4759, 0.7997, 0.5718], ["O", 0.1447, 0.1572, 0.5168], ["O", 0.5876, 0.3209, 0.5889], ["O", 0.5571, 0.0142, 0.4488], ["O", 0.0167, 0.6099, 0.8173], ["O", 0.6496, 0.8135, 0.6397], ["O", 0.9503, 0.3454, 0.6883], ["O", 0.253, 0.2108, 0.7459], ["Ti", 0.9068, 0.2794, 0.6413], ["O", 0.1283, 0.6259, 0.9897], ["O", 0.0216, 0.4889, 0.5323], ["O", 0.6175, 0.1185, 0.9908], ["O", 0.1095, 0.6639, 0.5981], ["Ge", 0.2641, 0.1967, 0.7967], ["O", 0.757, 0.6654, 0.8117], ["O", 0.852, 0.7278, 0.8899], ["O", 0.256, 0.5343, 0.8489], ["Ge", 0.5588, 0.7779, 0.6816], ["O", 0.3765, 0.083, 0.5425], ["O", 0.2041, 0.796, 0.8169], ["O", 0.3728, 0.3948, 0.4209], ["O", 0.3806, 0.877, 0.42], ["O", 0.9455, 0.2912, 0.4858], ["Ge", 0.8866, 0.3832, 0.7348], ["O", 0.5249, 0.113, 0.8431], ["Ge", 0.5207, 0.9592, 0.8587], ["Ge", 0.3171, 0.8943, 0.7975], ["Ge", 0.6864, 0.9842, 0.731], ["Ge", 0.209, 0.7588, 0.4981], ["O", 0.1017, 0.7241, 0.8917], ["Ge", 0.8053, 0.0255, 0.5447], ["Ti", 0.2768, 0.8753, 0.6959], ["O", 0.064, 0.7345, 0.5188], ["O", 0.7132, 0.9085, 0.5635], ["Ti", 0.5885, 0.8977, 0.598], ["O", 0.2977, 0.0468, 0.812], ["O", 0.9694, 0.7889, 0.9621], ["O", 0.1108, 0.1751, 0.9979], ["O", 0.7739, 0.9656, 0.9578], ["O", 0.7794, 0.1623, 0.5706], ["O", 0.1827, 0.9906, 0.5845], ["O", 0.8455, 0.0051, 0.7258], ["Ge", 0.4239, 0.212, 0.5164], ["O", 0.9173, 0.2902, 0.8568], ["O", 0.8808, 0.8857, 0.418], ["Ti", 0.6179, 0.5075, 0.9214], ["O", 0.5344, 0.5983, 0.9651], ["O", 0.4199, 0.8467, 0.6688], ["O", 0.6544, 0.0174, 0.7811], ["O", 0.5917, 0.722, 0.4992], ["O", 0.6196, 0.6298, 0.888], ["O", 0.4029, 0.8163, 0.97], ["Ti", 0.8966, 0.6591, 0.7831], ["Ge", 0.7603, 0.267, 0.8661], ["O", 0.7405, 0.3186, 0.7327], ["O", 0.2594, 0.3014, 0.8979], ["O", 0.6876, 0.54, 0.6304], ["O", 0.1658, 0.2742, 0.4392], ["O", 0.4312, 0.499, 0.6178], ["O", 0.522, 0.2304, 0.7601], ["O", 0.6658, 0.8885, 0.8614], ["O", 0.9045, 0.4165, 0.6107], ["O", 0.7081, 0.2623, 0.8169], ["O", 0.7801, 0.0396, 0.4934], ["O", 0.0005, 0.1488, 0.6234], ["O", 0.538, 0.5415, 0.5447], ["O", 0.9257, 0.359, 0.9973], ["O", 0.7453, 0.2329, 0.6475], ["Ge", 0.9327, 0.4529, 0.4906], ["O", 0.0245, 0.0631, 0.4471], ["Ge", 0.0686, 0.1953, 0.473], ["O", 0.9323, 0.8193, 0.7745], ["Ge", 0.654, 0.1159, 0.4735], ["O", 0.4611, 0.968, 0.9065], ["O", 0.9229, 0.6462, 0.656], ["Ge", 0.324, 0.3952, 0.8589], ["O", 0.9241, 0.1745, 0.9474], ["O", 0.4439, 0.4413, 0.8979], ["O", 0.3296, 0.8601, 0.7474]]}, "structure_after_r2scan": {"lattice_angstrom": [[10.88, 0.0, 0.0], [0.0, 10.88, 0.0], [0.0, 0.0, 33.577]], "sites_fractional": [["Si", 0.9768, 0.9911, 0.406], ["Si", 0.312, 0.2573, 0.4263], ["Si", 0.9702, 0.4811, 0.4039], ["Si", 0.2703, 0.7794, 0.4063], ["Si", 0.487, 0.974, 0.4067], ["Si", 0.7606, 0.2744, 0.3982], ["Si", 0.4853, 0.4824, 0.4058], ["Si", 0.7862, 0.7718, 0.4031], ["Si", 0.1134, 0.3906, 0.3611], ["Si", 0.3769, 0.1307, 0.37], ["Si", 0.1262, 0.8851, 0.3671], ["Si", 0.3772, 0.6314, 0.3681], ["Si", 0.6184, 0.3814, 0.3614], ["Si", 0.8721, 0.1261, 0.3636], ["Si", 0.629, 0.8711, 0.3653], ["Si", 0.8835, 0.6298, 0.361], ["Si", 0.0012, 0.2485, 0.324], ["Si", 0.2519, 0.0071, 0.3262], ["Si", 0.0099, 0.7567, 0.3237], ["Si", 0.2556, 0.5056, 0.3255], ["Si", 0.4974, 0.2479, 0.3244], ["Si", 0.7483, 0.9996, 0.3239], ["Si", 0.5016, 0.7487, 0.3246], ["Si", 0.7506, 0.504, 0.3231], ["Si", 0.125, 0.125, 0.2835], ["Si", 0.375, 0.375, 0.2835], ["Si", 0.125, 0.625, 0.2835], ["Si", 0.375, 0.875, 0.2835], ["Si", 0.625, 0.125, 0.2835], ["Si", 0.875, 0.375, 0.2835], ["Si", 0.625, 0.625, 0.2835], ["Si", 0.875, 0.875, 0.2835], ["Si", 0.0, 0.0, 0.243], ["Si", 0.25, 0.25, 0.243], ["Si", 0.0, 0.5, 0.243], ["Si", 0.25, 0.75, 0.243], ["Si", 0.5, 0.0, 0.243], ["Si", 0.75, 0.25, 0.243], ["Si", 0.5, 0.5, 0.243], ["Si", 0.75, 0.75, 0.243], ["Si", 0.125, 0.375, 0.2025], ["Si", 0.375, 0.125, 0.2025], ["Si", 0.125, 0.875, 0.2025], ["Si", 0.375, 0.625, 0.2025], ["Si", 0.625, 0.375, 0.2025], ["Si", 0.875, 0.125, 0.2025], ["Si", 0.625, 0.875, 0.2025], ["Si", 0.875, 0.625, 0.2025], ["Si", 0.0, 0.25, 0.162], ["Si", 0.25, 0.0, 0.162], ["Si", 0.0, 0.75, 0.162], ["Si", 0.25, 0.5, 0.162], ["Si", 0.5, 0.25, 0.162], ["Si", 0.75, 0.0, 0.162], ["Si", 0.5, 0.75, 0.162], ["Si", 0.75, 0.5, 0.162], ["Si", 0.125, 0.125, 0.1215], ["Si", 0.375, 0.375, 0.1215], ["Si", 0.125, 0.625, 0.1215], ["Si", 0.375, 0.875, 0.1215], ["Si", 0.625, 0.125, 0.1215], ["Si", 0.875, 0.375, 0.1215], ["Si", 0.625, 0.625, 0.1215], ["Si", 0.875, 0.875, 0.1215], ["Si", 0.9983, 0.9968, 0.0809], ["Si", 0.2561, 0.2469, 0.0828], ["Si", 0.9952, 0.5038, 0.0825], ["Si", 0.2491, 0.7557, 0.0803], ["Si", 0.5001, 0.9899, 0.0785], ["Si", 0.7506, 0.2472, 0.0818], ["Si", 0.505, 0.4953, 0.0799], ["Si", 0.7496, 0.7469, 0.0785], ["Si", 0.1393, 0.389, 0.0487], ["Si", 0.3733, 0.1249, 0.0408], ["Si", 0.1274, 0.8862, 0.0381], ["Si", 0.3708, 0.619, 0.0431], ["Si", 0.6371, 0.3723, 0.0389], ["Si", 0.8576, 0.1065, 0.0421], ["Si", 0.6105, 0.848, 0.0349], ["Si", 0.8789, 0.6218, 0.0379], ["Si", 0.9609, 0.2099, 0.9919], ["Si", 0.2092, 0.0586, 0.0003], ["Si", 0.0282, 0.7317, 0.0011], ["Si", 0.2244, 0.5201, 0.0035], ["Si", 0.5235, 0.2259, 0.0031], ["Si", 0.7123, 0.0049, 0.0007], ["Si", 0.481, 0.7152, 0.9907], ["Si", 0.8009, 0.4561, 0.9988], ["Ge", 0.6003, 0.1467, 0.799], ["Ge", 0.4815, 0.4248, 0.5728], ["O", 0.9438, 0.0712, 0.7989], ["O", 0.7764, 0.4968, 0.4948], ["O", 0.3219, 0.6661, 0.5164], ["O", 0.4739, 0.2868, 0.9615], ["Ge", 0.5484, 0.505, 0.6546], ["Ge", 0.0462, 0.746, 0.6399], ["O", 0.5602, 0.5143, 0.4464], ["Ge", 0.9732, 0.798, 0.9086], ["Ge", 0.3123, 0.8889, 0.9277], ["O", 0.7478, 0.4942, 0.9561], ["Ge", 0.474, 0.6902, 0.5323], ["Ge", 0.6692, 0.5992, 0.4736], ["O", 0.004, 0.5223, 0.4491], ["O", 0.6843, 0.3782, 0.8911], ["O", 0.5702, 0.0667, 0.6059], ["O", 0.2313, 0.914, 0.4988], ["O", 0.866, 0.5437, 0.743], ["Ti", 0.7137, 0.7308, 0.8606], ["O", 0.9794, 0.8884, 0.6264], ["O", 0.107, 0.9866, 0.737], ["Ti", 0.5969, 0.252, 0.7138], ["Ge", 0.6676, 0.1925, 0.6014], ["Ge", 0.0297, 0.0117, 0.5981], ["O", 0.2516, 0.0408, 0.6795], ["O", 0.274, 0.451, 0.9648], ["O", 0.7558, 0.6881, 0.4411], ["Ge", 0.1471, 0.1413, 0.7092], ["O", 0.694, 0.2271, 0.4383], ["Ti", 0.1445, 0.6556, 0.8399], ["Ge", 0.8407, 0.5644, 0.6193], ["O", 0.4425, 0.8509, 0.8271], ["O", 0.5242, 0.6252, 0.6875], ["O", 0.8621, 0.3792, 0.4101], ["O", 0.3758, 0.2023, 0.4658], ["O", 0.7411, 0.1229, 0.8928], ["O", 0.9534, 0.9546, 0.8975], ["O", 0.9623, 0.9938, 0.5499], ["Ge", 0.3563, 0.3535, 0.9347], ["O", 0.1372, 0.2422, 0.8242], ["Ge", 0.2259, 0.0291, 0.5346], ["O", 0.3697, 0.2986, 0.8194], ["O", 0.5833, 0.1927, 0.5114], ["O", 0.9698, 0.322, 0.7714], ["O", 0.2034, 0.7236, 0.4456], ["Ge", 0.9831, 0.223, 0.8121], ["Ge", 0.8491, 0.0497, 0.9222], ["O", 0.1539, 0.7741, 0.6761], ["O", 0.38, 0.3426, 0.5416], ["O", 0.861, 0.6446, 0.5733], ["O", 0.6397, 0.8351, 0.7188], ["Ge", 0.9618, 0.9715, 0.7575], ["O", 0.6196, 0.0928, 0.6976], ["O", 0.5342, 0.366, 0.6791], ["O", 0.2536, 0.0295, 0.9563], ["Ge", 0.0137, 0.6329, 0.5561], ["O", 0.4712, 0.8093, 0.5662], ["O", 0.1501, 0.1584, 0.5143], ["O", 0.5996, 0.3265, 0.5849], ["O", 0.5561, 0.0123, 0.4478], ["O", 0.0082, 0.6062, 0.8143], ["O", 0.6345, 0.8126, 0.6356], ["O", 0.9431, 0.3532, 0.6886], ["O", 0.2597, 0.1984, 0.7466], ["Ti", 0.9132, 0.2829, 0.6413], ["O", 0.1294, 0.6258, 0.9893], ["O", 0.021, 0.4878, 0.5322], ["O", 0.6187, 0.1181, 0.9897], ["O", 0.1078, 0.6683, 0.5969], ["Ge", 0.2655, 0.1885, 0.7974], ["O", 0.7524, 0.6776, 0.8109], ["O", 0.8461, 0.7182, 0.8918], ["O", 0.2455, 0.5218, 0.8476], ["Ge", 0.5487, 0.7826, 0.6795], ["O", 0.3775, 0.0788, 0.5399], ["O", 0.2053, 0.7789, 0.8109], ["O", 0.369, 0.3927, 0.4176], ["O", 0.3789, 0.8768, 0.4194], ["O", 0.9468, 0.2899, 0.4842], ["Ge", 0.8785, 0.3867, 0.7351], ["O", 0.5201, 0.1019, 0.8412], ["Ge", 0.5122, 0.9531, 0.8611], ["Ge", 0.3151, 0.8899, 0.7976], ["Ge", 0.6917, 0.9845, 0.728], ["Ge", 0.2038, 0.7567, 0.4968], ["O", 0.0965, 0.7251, 0.8866], ["Ge", 0.8081, 0.0235, 0.5418], ["Ti", 0.2673, 0.8902, 0.6973], ["O", 0.0584, 0.7308, 0.5168], ["O", 0.7156, 0.9065, 0.5606], ["Ti", 0.586, 0.902, 0.5938], ["O", 0.2774, 0.0369, 0.815], ["O", 0.9765, 0.7899, 0.9604], ["O", 0.1093, 0.1801, 0.0003], ["O", 0.7739, 0.9614, 0.9588], ["O", 0.7824, 0.1626, 0.5661], ["O", 0.1829, 0.9914, 0.5827], ["O", 0.8499, 0.0047, 0.721], ["Ge", 0.4243, 0.2109, 0.5156], ["O", 0.917, 0.2762, 0.8566], ["O", 0.8791, 0.8815, 0.4174], ["Ti", 0.6111, 0.504, 0.9203], ["O", 0.5302, 0.6044, 0.9629], ["O", 0.4089, 0.8504, 0.6695], ["O", 0.663, 0.0118, 0.7787], ["O", 0.5854, 0.7193, 0.4953], ["O", 0.6116, 0.6229, 0.8852], ["O", 0.4019, 0.8251, 0.9726], ["Ti", 0.8891, 0.6623, 0.7814], ["Ge", 0.759, 0.2617, 0.8662], ["O", 0.7363, 0.3137, 0.7326], ["O", 0.2573, 0.2935, 0.8988], ["O", 0.6882, 0.5386, 0.6306], ["O", 0.1641, 0.2673, 0.4355], ["O", 0.4338, 0.4963, 0.6167], ["O", 0.5197, 0.2209, 0.7609], ["O", 0.6588, 0.8851, 0.8647], ["O", 0.909, 0.4198, 0.6105], ["O", 0.7089, 0.2509, 0.8168], ["O", 0.7807, 0.0374, 0.4904], ["O", 0.0032, 0.1527, 0.6203], ["O", 0.5357, 0.5449, 0.5431], ["O", 0.9206, 0.3568, 0.9957], ["O", 0.7529, 0.2338, 0.6436], ["Ge", 0.9323, 0.451, 0.4907], ["O", 0.0228, 0.0584, 0.4468], ["Ge", 0.0687, 0.1929, 0.4714], ["O", 0.9346, 0.8182, 0.77], ["Ge", 0.6533, 0.1151, 0.4722], ["O", 0.4486, 0.9689, 0.9076], ["O", 0.922, 0.6511, 0.6548], ["Ge", 0.3182, 0.3862, 0.859], ["O", 0.9306, 0.1655, 0.9472], ["O", 0.4386, 0.4374, 0.8975], ["O", 0.3408, 0.8755, 0.7472]]}, "definitions": "The barrier for holes is the channel's valence edge less the insulator's, and that for electrons is the insulator's conduction edge less the channel's. By our own rule, the glass's valence edge passes over one filled level for every 20 anions, which in oxides usually puts it 0.2 to 0.7 eV under the highest, and with nitrogen can put it further. Its conduction edge passes over up to as many empty levels that are spread over fewer than ten atoms.", "run_times": ["r²SCAN and HSE06 on the channel's crystal in our DFT code (8 atoms): 26 s on 16 vCPUs (Intel Xeon).", "melt, quench and vibrations of the glass with PET-MAD, 6 runs (105 atoms): 831 to 1,770 s each on 4 vCPUs (Intel Xeon).", "r²SCAN relaxation of the glass in our DFT code, 6 runs (105 atoms): 227 to 705 s each on 16 vCPUs (Intel Xeon).", "levels of the glass in our DFT code, once with HSE06 and twice with dielectric-dependent PBE0, 6 runs (105 atoms): 500 to 830 s each on 16 vCPUs (AMD EPYC, Intel Xeon).", "melt and quench of the insulator on the channel with PET-MAD, 10 runs (224 atoms): 664 to 1,616 s each on 16 vCPUs (AMD EPYC, Intel Xeon).", "r²SCAN relaxation of the stack in our DFT code, 10 runs (224 atoms): 212 to 462 s each on 16 vCPUs (Intel Xeon)."]}